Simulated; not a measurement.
{"material": "amorphous Sn₇₆Ga₂₄ oxide", "family": "amorphous oxide semiconductors", "design": {"base": "Sn", "second": "Ga", "second_percent": 24, "third": null, "third_percent": 0, "fourth": null, "fourth_percent": 0}, "nominal_atomic_percent": {"Ga": 8.33, "O": 65.28, "Sn": 26.39}, "method": "One cell of this glass, which learned potentials quenched from the melt and DFT then relaxed. One cell's values scatter about the glass's. Springs kept the hot anions from pairing. So fast a quench leaves more disorder than a real glass has, and the composition may really crystallise or unmix. VASP then calculated the cells in r²SCAN+rVV10 at one k-point, without spin. A learned potential proposes how the ions follow a strain or a field, and directions in which it slides are pinned. That can leave one cell's modulus a fifth too high. The moduli are Voigt's averages, an upper bound. Neighbours are counted within 1.32 times the cation's usual distance to its three nearest anions, and their means are over the cations. The mean bond length averages each kind of bond's median. The formation energy is from the elements' crystals and molecules, with no correction. The electrons' responses are plain r²SCAN's. The spectrum is of independent electrons on a finer mesh, with the empty bands raised by HSE06's shift. Tauc's line is fitted where α is 30,000 to 200,000 per cm, and no gap is given where it ends well below the cells' lowest transitions. The index is at 633 nm, from ε∞ in a finite field, with that spectrum's dispersion.", "check_against_measurements": {"summary": "Against measurements on dense films and bulk glasses of oxides and oxynitrides, this method's mean error, and its root-mean-square error in a change, were: density 1% low and 5% (45 cases); Young's modulus 18% low and 21% (29 cases); index 1% high and 3% (34 cases); dielectric constant κ 3% low and 37% (76 cases); Tauc gap 13% low and 23% (31 cases, and 1 with no value). Over amorphous materials of all sorts, they were 1% high and 2% for 50 bond lengths, and 1% high and 13% for 53 coordination numbers. No formation energy or thermal conductivity was compared.", "properties": {"density": {"bar": "met", "least_change_taken_as_resolved": "12%"}, "Young's modulus": {"bar": "missed, with an error in a change of 21% (23% among films), against a bar of 11% and 64% for predicting no change", "least_change_taken_as_resolved": "26%"}, "refractive index": {"bar": "missed, with an error in a change of 4.1% among films, against a bar of 3.5% and 19% for predicting no change", "least_change_taken_as_resolved": "7%"}, "dielectric constant κ": {"bar": "missed, with an error in a change of 37% (45% among films), against a bar of 15% and 90% for predicting no change", "least_change_taken_as_resolved": "57%"}, "mean bond length": {"bar": "missed, with an error in a change of 2.7% among films, against a bar of 2% and 22% for predicting no change", "least_change_taken_as_resolved": "4%"}, "mean coordination number": {"bar": "missed, with an error in a change of 13% (15% among films), against a bar of 10% and 69% for predicting no change", "least_change_taken_as_resolved": "17%"}}}, "atoms_in_the_cell": {"Ga": 8, "O": 64, "Sn": 26}, "density_g_per_cm3": 6.219, "youngs_modulus_gpa": 114.898, "mean_coordination": 5.588, "mean_bond_length_angstrom": 2.036, "formation_energy_ev_per_atom": -1.776, "static_dielectric_constant": 14.226, "bulk_modulus_gpa": 94.642, "shear_modulus_gpa": 44.271, "hse06_gap_between_levels_at_gamma_ev": 2.34, "failures": [], "structure_from_the_learned_potential": {"cubic_cell_side_angstrom": 10.776, "positions_angstrom": {"Ga": [[9.701, 3.793, 9.735], [10.16, 3.369, 1.687], [8.051, 1.09, 8.934], [1.311, 1.744, 10.562], [7.781, 5.47, 2.569], [8.598, 10.351, 6.487], [6.06, 6.959, 10.692], [4.332, 10.009, 9.027]], "O": [[9.745, 3.373, 4.715], [1.264, 0.541, 9.141], [7.372, 9.139, 5.633], [9.532, 4.993, 2.426], [10.497, 9.566, 3.222], [1.751, 1.407, 3.791], [4.562, 7.585, 6.471], [0.495, 0.357, 0.793], [5.176, 4.642, 9.748], [8.929, 10.331, 8.296], [0.829, 2.955, 7.013], [4.889, 5.563, 4.751], [5.464, 2.781, 0.96], [2.74, 9.809, 2.774], [7.041, 6.244, 6.642], [0.171, 8.676, 8.857], [6.691, 2.021, 9.722], [7.887, 6.563, 4.06], [3.357, 2.034, 6.08], [8.619, 3.283, 0.513], [7.245, 3.902, 3.623], [7.685, 1.056, 2.221], [5.378, 10.216, 10.646], [1.769, 4.822, 5.149], [5.907, 9.768, 8.009], [6.693, 1.205, 4.687], [10.523, 5.104, 8.605], [2.976, 8.894, 8.22], [2.636, 6.116, 9.801], [1.459, 7.876, 1.071], [9.336, 0.978, 5.484], [3.008, 9.79, 10.621], [3.217, 4.905, 7.322], [1.706, 6.977, 7.12], [7.329, 1.124, 7.17], [9.447, 2.31, 8.596], [9.968, 9.0, 0.521], [6.707, 5.556, 1.086], [1.622, 0.006, 6.453], [4.075, 3.214, 3.732], [10.213, 5.684, 6.112], [8.304, 7.675, 8.18], [4.544, 7.528, 0.901], [10.728, 7.057, 3.807], [9.946, 1.761, 2.628], [5.389, 7.177, 8.937], [2.747, 6.842, 3.073], [10.001, 8.969, 6.005], [8.213, 0.09, 10.698], [0.331, 3.282, 0.084], [5.519, 3.396, 6.222], [4.185, 0.922, 8.199], [4.66, 10.577, 5.31], [5.187, 8.499, 3.443], [8.01, 9.48, 3.073], [0.932, 3.98, 2.68], [3.169, 4.526, 1.312], [8.143, 4.922, 9.375], [2.838, 1.948, 0.89], [2.454, 2.891, 9.255], [8.155, 3.985, 6.705], [5.28, 0.129, 2.343], [7.395, 8.109, 0.12], [2.27, 8.7, 5.011]], "Sn": [[3.851, 3.426, 10.554], [8.734, 8.923, 9.736], [6.376, 0.954, 0.719], [6.84, 3.917, 10.584], [6.402, 8.039, 7.295], [8.331, 2.095, 3.847], [1.318, 8.367, 3.062], [1.153, 5.034, 7.135], [3.503, 6.872, 8.18], [2.848, 6.425, 0.96], [6.277, 10.135, 3.96], [2.26, 1.552, 7.719], [9.651, 2.613, 6.606], [3.677, 4.004, 5.487], [1.054, 9.499, 10.446], [2.746, 0.039, 4.705], [1.108, 8.888, 7.046], [9.462, 10.674, 1.732], [6.735, 4.77, 5.361], [8.781, 5.755, 7.638], [5.445, 1.33, 6.542], [4.007, 7.388, 4.572], [4.221, 9.479, 1.432], [2.539, 2.833, 2.659], [9.095, 8.253, 4.273], [10.748, 5.048, 4.14]]}}, "structure_relaxed_by_dft": {"cubic_cell_side_angstrom": 10.762, "positions_angstrom": {"Ga": [[9.688, 3.792, 9.722], [10.15, 3.365, 1.689], [8.048, 1.085, 8.931], [1.308, 1.739, 10.542], [7.756, 5.46, 2.571], [8.586, 10.334, 6.477], [6.047, 6.955, 10.683], [4.321, 10.004, 9.024]], "O": [[9.733, 3.37, 4.713], [1.243, 0.528, 9.11], [7.351, 9.125, 5.63], [9.515, 4.989, 2.43], [10.484, 9.562, 3.225], [1.753, 1.418, 3.77], [4.552, 7.58, 6.46], [0.496, 0.353, 0.794], [5.161, 4.637, 9.712], [8.938, 10.312, 8.287], [0.82, 2.955, 7.009], [4.88, 5.55, 4.748], [5.457, 2.777, 0.961], [2.734, 9.794, 2.771], [7.017, 6.232, 6.647], [0.18, 8.635, 8.845], [6.662, 2.016, 9.696], [7.863, 6.557, 4.069], [3.342, 2.027, 6.066], [8.595, 3.266, 0.511], [7.232, 3.894, 3.629], [7.673, 1.036, 2.228], [5.392, 10.189, 10.636], [1.773, 4.814, 5.147], [5.893, 9.782, 7.979], [6.687, 1.203, 4.689], [10.515, 5.105, 8.596], [2.963, 8.885, 8.217], [2.62, 6.118, 9.779], [1.457, 7.874, 1.062], [9.346, 0.961, 5.462], [3.007, 9.808, 10.613], [3.222, 4.896, 7.321], [1.708, 6.964, 7.092], [7.339, 1.131, 7.159], [9.45, 2.299, 8.59], [9.959, 8.978, 0.53], [6.681, 5.543, 1.085], [1.61, 0.012, 6.442], [4.1, 3.202, 3.731], [10.194, 5.692, 6.098], [8.296, 7.67, 8.165], [4.517, 7.521, 0.891], [10.711, 7.044, 3.79], [9.941, 1.751, 2.626], [5.379, 7.191, 8.927], [2.735, 6.82, 3.067], [9.988, 8.941, 6.001], [8.207, 0.093, 10.689], [0.34, 3.29, 0.086], [5.514, 3.384, 6.242], [4.177, 0.944, 8.204], [4.651, 10.561, 5.305], [5.169, 8.488, 3.435], [7.995, 9.448, 3.07], [0.948, 3.987, 2.678], [3.186, 4.52, 1.295], [8.121, 4.92, 9.352], [2.845, 1.933, 0.886], [2.438, 2.898, 9.23], [8.15, 3.978, 6.699], [5.255, 0.15, 2.344], [7.414, 8.075, 0.116], [2.256, 8.686, 5.008]], "Sn": [[3.849, 3.407, 10.524], [8.742, 8.906, 9.721], [6.372, 0.955, 0.718], [6.824, 3.915, 10.556], [6.391, 8.038, 7.285], [8.321, 2.092, 3.841], [1.312, 8.358, 3.059], [1.156, 5.031, 7.135], [3.499, 6.867, 8.165], [2.829, 6.412, 0.954], [6.264, 10.126, 3.946], [2.248, 1.554, 7.704], [9.635, 2.598, 6.595], [3.673, 3.991, 5.488], [1.059, 9.485, 10.422], [2.734, 0.048, 4.699], [1.108, 8.876, 7.03], [9.463, 10.655, 1.731], [6.717, 4.761, 5.367], [8.769, 5.753, 7.625], [5.444, 1.317, 6.546], [3.992, 7.372, 4.563], [4.214, 9.469, 1.435], [2.56, 2.845, 2.65], [9.082, 8.234, 4.277], [10.743, 5.041, 4.14]]}}, "run_times": ["melt and quench on the learned potential PET-MAD-S 1.6 (with VASP's single points, to correct its pressure), 6 runs (98 atoms): 1,861 to 5,890 s each on 16 vCPUs (AMD EPYC).", "r²SCAN+rVV10 relaxation in VASP, 6 runs (98 atoms): 491 to 3,114 s each on 16 vCPUs (AMD EPYC, Intel Xeon).", "r²SCAN response to a field in VASP, 4 runs (98 atoms): 1,209 to 3,885 s each on 16 vCPUs (AMD EPYC, Intel Xeon).", "r²SCAN+rVV10 force constants in VASP, 4 runs (98 atoms): 1,051 to 1,939 s each on 16 vCPUs (AMD EPYC).", "r²SCAN+rVV10 elastic constants in VASP, 6 runs (98 atoms): 1,574 to 3,312 s each on 16 vCPUs (AMD EPYC, Intel Xeon).", "HSE06 levels in VASP, 4 runs (98 atoms): 263 to 392 s each on 16 vCPUs (AMD EPYC, Intel Xeon).", "r²SCAN optical spectrum in VASP, 4 runs (98 atoms): 1,097 to 1,161 s each on 16 vCPUs (AMD EPYC, Intel Xeon)."]}